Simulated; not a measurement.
{"formula": "SrBi2O6", "space_group": "P-31m", "property": "point defect", "of": {"defect": "Bi on Sr's site"}, "method": {"name": "DD-RSH-CAM supercell at one k-point, with the atoms held where r²SCAN left them after a search in PBEsol, and corrected for its size", "program": "VASP 6.6.1, with our DFT code for the band gap and the permittivities, and pydefect 0.10.1 for the correction", "known_error": "This sort of defect wasn't checked systematically, but donors' levels deeper than 0.1 eV were 0.4 eV from measured ones on average, and anion vacancies' 0.2 eV."}, "notes": ["Charges from +3 to +1 were calculated, in a supercell of 54 atoms whose images lie 9.6 Å apart. There, at one mean-value k-point, away from Γ, VASP relaxed seven defect structures with PBEsol, and then, with r²SCAN, the best at each charge that the defect held. A relaxation stops, often at its first step in the second functional, once it is predicted to gain under 4 meV more in the first or 8 meV in the second, and that gain is counted. One that runs out of steps may have up to 50 meV left. The size correction (after Kumagai and Oba) uses a static permittivity of 7.7 to 12.4 by axis.", "The remaining notes are on the crystal's structure and ground state.", "The gap in r²SCAN is typically 20 to 30% too narrow, by our tests."], "caution": "Some of these results are doubtful; see the notes after them.", "values": {"host_band_gap_eV": 4.07, "stable_charges": [1, 0], "further_charges_may_be_stable": true, "transition_levels": [{"charges": "+1/0", "above_valence_band_eV": 4.02, "below_conduction_band_eV": 0.05, "kind": "shallow donor"}]}, "structure": {"cell": {"a": 5.571, "c": 5.369}, "sites": [["Sr", "1a", 0, 0, 0], ["Bi", "2d", "1/3", "2/3", 0.5], ["O", "6k", 0.3706, 0, 0.2831]], "relaxed_in": "r²SCAN", "starting_structure": "a measured one from the Crystallography Open Database"}, "ground_state": {"method": "r²SCAN", "program": "our DFT code", "energy_above_hull_meV_per_atom": 21, "magnetic_order": "none"}, "notes_on_the_results": {"notes": ["VASP then ran DD-RSH-CAM on three of the defect's structures and on the perfect cell, with the atoms held. Those are the states that were stable in r²SCAN or might become so, and the hybrid hasn't tested any other charge. The valence-band top is the perfect cell's highest level, moved by r²SCAN's step from its k-point to the true top, and the gap of 4.1 eV is DD-RSH-CAM's by our DFT code. These values leave out spin–orbit coupling, which widens the ground state's gap by 0.04 eV. DD-RSH-CAM's share of exact exchange falls from 100% at short range to 25% at long range, which is the inverse of the crystal's electronic permittivity, and is half way between at 0.4 Å.", "A charge of +3 isn't counted, since its last carriers may belong to the host, and stay near the defect only in so small a cell. But it may be a real state of the defect.", "As the Fermi level rises through the gap, the defect's charge seems to go from +3 to +1, then 0. (+3/+1) isn't settled, and came out 1.41 eV above the valence-band top and 2.66 eV below the conduction-band bottom. It takes more than one electron at once, but there the charge +2 lies 0.04 eV higher, so near that a negative U isn't shown. (+1/0) is shallow: no supercell had that charge, and a hydrogen-like model with a calculated band mass of 0.42 free-electron masses binds it by roughly 0.05 eV. No negative state was found to be stable in the gap.", "Counting from the valence-band top, the study from r²SCAN's energies, in HSE06's gap of 2.8 eV, has (+1/0) shallow, about 0.05 eV from the conduction-band bottom by a hydrogen-like model.", "At a charge of +3, it has 6 O at 2.29 Å, where Sr had 6 O at 2.56 Å. At a charge of +1, it has 6 O at 2.43 Å, where Sr had 6 O at 2.56 Å.", "At a charge of +3, DD-RSH-CAM leaves a force of 1.2 eV/Å, net of any in the perfect cell, on an atom, so that state might gain up to some tenths of an eV by relaxing.", "No run was made at a charge of 0, so a deeper state there isn't ruled out. No run was made at a negative charge, since the search stops where PBEsol shows no level of the defect's own for more electrons, so such a state isn't ruled out. Not every starting structure settled in the search for a distortion that traps an electron at a charge of +3, so a lower state at a charge of +2 may have been missed.", "Places off the site weren't searched at a charge of +3, and so small an ion may lie lower at one. Only the nearest neighbours are listed, so longer bonds may be left out.", "A shallow level's depth isn't the hybrid's own, since the model takes its mass and permittivity from the study in r²SCAN. In our tests on nine oxides of Zn, Cd or main-group metals, DD-RSH-CAM's gap was always wider than the measured one, by 0.7 eV on average. So this gap may be too wide, and levels may lie nearer one edge or both than is given.", "The remaining notes are on the crystal's structure and ground state.", "Learned potentials relaxed some other structures of this formula and put them higher, and DFT didn't calculate them, so one may still be lower."]}, "run_times": {"this_property": ["Our DFT code, r²SCAN DFPT permittivity and Born charges with their ground state (9 atoms, 5×5×5 k-mesh, further k-points of its own for the field's response): 9 s on 16 vCPUs (AMD EPYC).", "Our DFT code, RPA@r²SCAN dielectric matrix at one q-point with its ground state (9 atoms, 3 k-points, 1,295 empty bands, 150 eV screening cutoff): 15 s on 16 vCPUs (AMD EPYC).", "Our DFT code, DD-RSH-CAM single point (9 atoms, 80 k-points): 16 s on 16 vCPUs (AMD EPYC).", "Our DFT code, DD-RSH-CAM's screened stand-in single point with band energies, 2 runs (9 atoms, 80 k-points, bands at 1 k-point): 23 to 29 s each on 16 vCPUs.", "Our DFT code, r²SCAN single point (9 atoms, 80 k-points): 3 s on 4 vCPUs (AMD EPYC 9R45).", "Our DFT code, HSE06 single point with band energies (9 atoms, 80 k-points, bands at 1 k-point): 21 s on 16 vCPUs (AMD EPYC).", "Our DFT code, r²SCAN single point with band energies (9 atoms, 150 k-points, bands at 4 k-points): 7 s on 4 vCPUs (AMD EPYC).", "Our DFT code, r²SCAN DFPT Γ-point phonons, permittivity and Born charges with their ground state (9 atoms, 5×5×5 k-mesh, further k-points of its own for the field's response): 19 s on 16 vCPUs (AMD EPYC).", "pydefect, finite-size charge corrections, 13 runs: 2 to 3 s each on 4 vCPUs, summing to 27 s.", "Its runs, timed or not, include those on the perfect crystal, and the semilocal search for the defect's structures."]}}